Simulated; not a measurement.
{"formula": "AlTi4Se4S4", "space_group": "F-43m", "property": "refractive index and optical absorption", "method": {"name": "r²SCAN by independent particles, moved to HSE06's gap, without excitons, local fields, phonons or spin–orbit coupling", "program": "dft", "known_error": "We have no test on magnets, and in our tests on 54 other crystals with direct gaps over 1.2 eV, it missed the refractive index measured below the gap by 3% on average."}, "notes": ["HSE06 can hold up moments and open a false gap in a compound that is really a metal, as many with one d electron or a mixed valence are.", "The onsets share the error of HSE06's gap. In our tests on 44 magnetic insulators of 3d metals, HSE06 missed the measured gap, mostly an edge of absorption, by 0.7 eV on average, and was usually too wide.", "The remaining notes are on the crystal's structure and ground state.", "r²SCAN can choose the wrong magnetic order, or give one to a crystal that really has none."], "caution": "Some of these results are doubtful; see the notes after them.", "values": {"refractive_index_at_long_wavelengths": 3.23, "electronic_permittivity": 10.4, "refractive_index_at_589_nm": 3.01, "abbe_number": null, "onset_of_direct_absorption_at_1_per_μm_eV": 1.32, "onset_above_band_gap_eV": 0.24, "onset_of_direct_absorption_at_10_per_μm_eV": 1.41, "direct_absorption_at_589_nm_per_μm": 0.24, "efficiency_of_an_ideal_solar_cell_0.5_μm_thick_by_direct_absorption_percent": 24.2}, "structure": {"cell": {"a": 10.361}, "sites": [["Al", "4a", 0, 0, 0], ["Ti", "16e", 0.3924, 0.3924, 0.3924], ["Se", "16e", 0.1329, 0.1329, 0.1329], ["S", "16e", 0.6208, 0.6208, 0.6208]], "relaxed_in": "r²SCAN", "starting_structure": "a calculated one, made by putting other elements into a structure from the Materials Project or the Crystallography Open Database and relaxing it with the learned potential PET-OMat"}, "ground_state": {"method": "r²SCAN", "program": "dft", "energy_above_hull_meV_per_atom": 12, "magnetic_order": "antiferromagnetic"}, "notes_on_the_results": {"notes": ["Every transition is moved up by 0.96 eV, which makes the least direct gap 1.24 eV, as in HSE06. The band gap in HSE06 is 1.09 eV, and without phonons nothing is absorbed between the two.", "The transition across r²SCAN's least direct gap is forbidden or nearly so: its Kane energy 2|p|²/m is under 0.01 eV. The first transition at that point whose mean Kane energy is 1 eV or more lies 1.71 eV higher.", "The polarisations' onsets lie close together: their spread, from where one reaches 1 per μm to where all do, is 0.01 eV.", "Up to 8 eV, the mean ε₂, smoothed by 0.1 eV, has peaks of 12 at 1.5 eV, 8.4 at 2.5 eV, 8.3 at 2.9 eV and 11 at 5.4 eV.", "Light of 589 nm lies above the direct gap, so the index there is the real part of a complex one, which we haven't tested and which can change fast with the wavelength. The mean index rises by 0.7747 from 656 to 486 nm, for an Abbe number of 2.6, which doesn't count, since the crystal absorbs at or near those wavelengths.", "Sunlight (AM1.5G) offers 44.5 mA/cm² above the band gap of 1.09 eV, of which a film 500 nm thick on a mirror, with no reflection at its front, absorbs 33.5 by direct transitions. With only the radiative loss of a perfect absorber with that gap, a film's efficiency would be 24.2%. That is as uncertain as the absorption near the edge.", "The shift exceeds the gap that it corrects, so the strength of the absorption near the edge is uncertain. Where that absorption is strong, the index is uncertain too, even at long wavelengths. In a magnet one shift for all transitions is crude, and those within an ion's own shell, which colour many such crystals, are missing. Its magnetic order, with its orbitals, has less symmetry than the given structure, and so adds to any difference between polarisations. Domains, or warmth, would average that part out.", "The order of its spins splits polarisations that the given structure makes alike, so the spread of the onsets is unsure, and the birefringence may owe something to that order.", "The remaining notes are on the crystal's structure and ground state.", "Calculated moments can open a gap as narrow as this crystal's in one that is really a metal, as r²SCAN's do in TaSe₂, though a real gap may also be wider."]}, "run_times": {"this_property": ["HSE06 single point with band energies, 2 runs (26 atoms, 18 k-points, bands at 5 k-points, spin-polarised): 65 to 91 s each on 32 vCPUs (AMD EPYC).", "PBEsol+U single point (26 atoms, 4 k-points, spin-polarised): 14 s on 4 vCPUs (AMD EPYC).", "PBEsol+U search for the lowest filling of the orbitals (26 atoms, 4 k-points, spin-polarised, light settings): 7.6 min on 4 vCPUs (AMD EPYC).", "PBEsol+U single point (26 atoms, 4 k-points, spin-polarised): 19 s on 4 vCPUs (AMD EPYC).", "r²SCAN single point with independent-particle optics (26 atoms, 216 k-points, 284 bands, k·p interpolation between the k-points, spin-polarised): 3.6 min on 16 vCPUs (AMD EPYC).", "r²SCAN single point with independent-particle optics (26 atoms, 216 k-points, 1 k-point for the optics, 72 empty bands, spin-polarised): 95 s on 16 vCPUs (AMD EPYC).", "Together these used 3.3 vCPU-hours."]}}